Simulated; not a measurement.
{"formula": "Be4Te3Se", "space_group": "P-4m2", "property": "surface energy and band edges", "of": {"face": "(0 0 1)", "terminations": ["half a plane of Be, with Te at 1.44 Å, Be at 2.87 Å, Te at 4.30 Å, Be at 5.74 Å and Se at 6.96 Å beneath it as cut", "half a plane of Be, with Te at 1.43 Å, Be at 2.87 Å and Se at 4.09 Å beneath it as cut"]}, "method": {"name": "r²SCAN on a slab, with HSE06 for the band edges that are marked so", "program": "dft", "known_error": "In our tests on ten faces, ionisation energies were on average 0.4 eV off in HSE06 and 0.8 in r²SCAN, and up to 1.1 and 1.7 too low (MgO), and seven faces' affinities 0.3 and 0.4 eV off on average, and up to 0.9 and 1.2; the surface energy is untested."}, "notes": ["The band edges are the crystal's own, and leave out the face's states in the gap, which either side may hold.", "The cut leaves half of one plane on each side, and a face that ends in a whole plane can have very different values.", "The cut breaks 13.0 Be–Te (2.43 Å) bonds per nm², for the two new faces together.", "The slab's two sides differ, so its energy and stress are their means, and any pair of numbers is in the order of the terminations.", "The slab is bare and stoichiometric. A learned potential (PET-OMat) chose its cut and starting positions, from which r²SCAN relaxed it, with its middle held. A reconstruction may have been missed.", "The remaining notes are on the crystal's structure and ground state.", "The gap in r²SCAN is typically 20 to 30% too narrow, by our tests.", "With spin–orbit coupling a gap in r²SCAN is usually too narrow, so it needn't be nearer the real one than the gap without."], "caution": "Some of these results are doubtful; see the notes after them.", "structure": {"cell": {"a": 3.92, "c": 11.049}, "sites": [["Be", "2g", 0, 0.5, 0.13], ["Be", "2g", 0, 0.5, 0.6103], ["Te", "1a", 0, 0, 0], ["Te", "2f", 0.5, 0.5, 0.2595], ["Se", "1d", 0, 0, 0.5]], "relaxed_in": "r²SCAN", "starting_structure": "a calculated one, made by putting other elements into a structure from the Materials Project or the Crystallography Open Database and relaxing it with the learned potential PET-OMat", "slab": {"atoms": 32, "thickness_A": 22.1, "surface_cell": {"a": 5.54, "b": 5.54, "gamma": 90.0}}}, "values": {"mean_surface_energy_J_per_m2": 0.82, "ionisation_energy_eV": [5.22, 5.19], "electron_affinity_eV": [2.92, 2.88], "ionisation_energy_hse06_eV": [5.47, 5.43], "electron_affinity_hse06_eV": [2.84, 2.81], "empty_surface_states_below_conduction_bottom_eV": 0.46, "mean_tensile_surface_stress_averaged_over_directions_N_per_m": -0.8, "outer_atoms_move_out_from_slab_middle_A": [{"Be": -1.3}, {"Be": -1.27}]}, "ground_state": {"method": "r²SCAN", "program": "dft", "energy_above_hull_meV_per_atom": 28, "magnetic_order": "none"}, "notes_on_the_results": {"notes": ["Relaxing moves Be atoms by up to 1.3 Å, so the values are of a face that has rearranged, and may no longer end as it was cut.", "The values leave out spin–orbit coupling, which takes the crystal's gap from 2.31 to 2.03 eV, and can move both band edges.", "Another cut of this face gives 0.75 J/m², as the mean of its two sides."]}, "run_times": {"this_property": ["The learned potential PET-OMat, first guess at the structure, which DFT may not use (8 atoms): 11 s on 4 vCPUs (AMD EPYC).", "The learned potential PET-OMat, screening and relaxations of candidate slabs, 3 runs (at most 128 atoms): from 33 s (1 face) to 3.1 min (14 faces) on 16 vCPUs, summing to 4.2 min.", "r²SCAN relaxation in a fixed cell, 6 runs (cell with vacuum): from 18 s (32 atoms, 9 k-points, 4 steps) to 52 s (72 atoms, 6 k-points, 4 steps) on 16 vCPUs (AMD EPYC), summing to 3.2 min.", "r²SCAN relaxation in a fixed cell, 2 runs (16 atoms, 9 k-points, cell with vacuum, 8 steps): 28 to 29 s each on 4 vCPUs (AMD EPYC).", "r²SCAN single point, 4 runs (cell with vacuum): from 27 s (40 atoms, 12 k-points) to 46 s (72 atoms, 8 k-points) on 16 vCPUs (AMD EPYC), summing to 2.4 min.", "r²SCAN single point, 14 runs: from 11 s (8 atoms, 84 k-points) to 47 s (32 atoms, 16 k-points, cell with vacuum) on 4 vCPUs (AMD EPYC), summing to 6.1 min.", "r²SCAN single point with band energies, 4 runs (cell with vacuum): from 28 s (32 atoms, 16 k-points, bands at 24 k-points) to 2.2 min (72 atoms, 8 k-points, bands at 18 k-points) on 16 vCPUs (AMD EPYC), summing to 4.2 min.", "r²SCAN single point with band energies (8 atoms, 50 k-points, bands at 1 k-point): 7 s on 4 vCPUs (AMD EPYC).", "HSE06 single point with band energies (8 atoms, 50 k-points, bands at 3 k-points): 13 s on 16 vCPUs (AMD EPYC).", "HSE06 single point, 4 runs (cell with vacuum): from 88 s (16 atoms, 9 k-points) to 14 min (48 atoms, 3 k-points) on 16 vCPUs (AMD EPYC), summing to 23 min.", "Together these used 10 vCPU-hours.", "These runs were for 4 cuts of its faces together."]}}